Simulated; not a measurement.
{"formula": "CuIn5Se4S4", "space_group": "P-42m", "property": "infrared spectrum", "method": {"name": "r²SCAN+rVV10, from the harmonic vibrations at Γ and the Born charges, with the response to a field in r²SCAN", "program": "dft", "known_error": "In our tests of r²SCAN on 200 measured infrared and Raman lines of 41 crystals, half of the frequencies were within 1.6% and nine in ten within 7%, soft ones worst, but no intensity was compared with a measurement."}, "notes": ["By symmetry, the optical modes are 5A1 + 3B1, seen in Raman spectra alone; 6B2 + 11E, seen in both Raman and infrared spectra; and 3A2, seen in neither.", "Only a few kinds of bond are examined in naming a mode's motion, so it may also stretch others.", "The lines are at their harmonic, transverse frequencies. Stability away from Γ wasn't calculated. Intensities are areas, averaged over directions and for a mole of the formula as it's written. A relative one has the largest as 100, and is null where symmetry forbids the line. Brackets give the direction of the field that is absorbed. Only the main shares of the kinetic energy are given.", "The remaining notes are on the crystal's structure and ground state.", "r²SCAN+rVV10 puts Cu's and Ag's filled d levels too high, so such a compound's gap is typically 0.6 to 1.1 eV too narrow, and can close."], "values": {"infrared_active_lines": 17, "strongest_line_cm-1": 332, "its_intensity_km_per_mol": 997, "total_intensity_km_per_mol": 3139, "highest_polar_longitudinal_frequency_cm-1": 349, "lines": [{"frequency_cm-1": 43, "symmetry": "E (⊥ c)", "relative_intensity": 2, "raman_active": true, "kinetic_energy": "In 62%, Se 17%"}, {"frequency_cm-1": 55, "symmetry": "E (⊥ c)", "relative_intensity": 0, "raman_active": true, "kinetic_energy": "In 40%, Se 27%, Cu 22%"}, {"frequency_cm-1": 55, "symmetry": "A2", "relative_intensity": null, "raman_active": false, "kinetic_energy": "In 73%, Se 20%"}, {"frequency_cm-1": 65, "symmetry": "E (⊥ c)", "relative_intensity": 3, "raman_active": true, "kinetic_energy": "In 48%, Cu 25%, S 21%"}, {"frequency_cm-1": 69, "symmetry": "B1", "relative_intensity": null, "raman_active": true, "kinetic_energy": "In 78%, Se 16%"}, {"frequency_cm-1": 73, "symmetry": "B2 (∥ c)", "relative_intensity": 0, "raman_active": true, "kinetic_energy": "Cu 66%"}, {"frequency_cm-1": 76, "symmetry": "A1", "relative_intensity": null, "raman_active": true, "kinetic_energy": "In 54%, Se 34%"}, {"frequency_cm-1": 79, "symmetry": "E (⊥ c)", "relative_intensity": 2, "raman_active": true, "kinetic_energy": "In 52%, Se 47%"}, {"frequency_cm-1": 95, "symmetry": "B2 (∥ c)", "relative_intensity": 6, "raman_active": true, "kinetic_energy": "In 42%, Se 40%"}, {"frequency_cm-1": 106, "symmetry": "E (⊥ c)", "relative_intensity": 0, "raman_active": true, "kinetic_energy": "In 67%, S 30%"}, {"frequency_cm-1": 153, "symmetry": "A1", "relative_intensity": null, "raman_active": true, "kinetic_energy": "Se 81%"}, {"frequency_cm-1": 162, "symmetry": "B2 (∥ c)", "relative_intensity": 1, "raman_active": true, "kinetic_energy": "Se 48%, In 30%, S 21%"}, {"frequency_cm-1": 169, "symmetry": "E (⊥ c)", "relative_intensity": 69, "raman_active": true, "kinetic_energy": "Se 60%, In 29%"}, {"frequency_cm-1": 183, "symmetry": "A2", "relative_intensity": null, "raman_active": false, "kinetic_energy": "Se 80%, In 18%"}, {"frequency_cm-1": 183, "symmetry": "E (⊥ c)", "relative_intensity": 4, "raman_active": true, "kinetic_energy": "In 50%, Se 47%"}, {"frequency_cm-1": 194, "symmetry": "B1", "relative_intensity": null, "raman_active": true, "kinetic_energy": "Se 84%"}, {"frequency_cm-1": 202, "symmetry": "A1", "relative_intensity": null, "raman_active": true, "kinetic_energy": "Se 62%, S 35%"}, {"frequency_cm-1": 202, "symmetry": "E (⊥ c)", "relative_intensity": 2, "raman_active": true, "kinetic_energy": "S 48%, Cu 28%", "motion": "stretches Cu–S"}, {"frequency_cm-1": 206, "symmetry": "B2 (∥ c)", "relative_intensity": 38, "raman_active": true, "kinetic_energy": "Se 51%, In 28%, S 15%"}, {"frequency_cm-1": 210, "symmetry": "E (⊥ c)", "relative_intensity": 27, "raman_active": true, "kinetic_energy": "Se 55%, In 44%"}, {"frequency_cm-1": 212, "symmetry": "B2 (∥ c)", "relative_intensity": 2, "raman_active": true, "kinetic_energy": "S 58%, Se 22%"}, {"frequency_cm-1": 221, "symmetry": "A1", "relative_intensity": null, "raman_active": true, "kinetic_energy": "S 59%, Se 22%, In 19%"}, {"frequency_cm-1": 280, "symmetry": "B2 (∥ c)", "relative_intensity": 40, "raman_active": true, "kinetic_energy": "S 77%, In 23%", "motion": "stretches In–S"}, {"frequency_cm-1": 295, "symmetry": "E (⊥ c)", "relative_intensity": 17, "raman_active": true, "kinetic_energy": "S 77%, In 22%", "motion": "stretches In–S"}, {"frequency_cm-1": 317, "symmetry": "A1", "relative_intensity": null, "raman_active": true, "kinetic_energy": "S 82%, In 17%", "motion": "stretches In–S"}, {"frequency_cm-1": 332, "symmetry": "E (⊥ c)", "relative_intensity": 100, "raman_active": true, "kinetic_energy": "S 83%, In 17%", "motion": "stretches In–S"}, {"frequency_cm-1": 338, "symmetry": "A2", "relative_intensity": null, "raman_active": false, "kinetic_energy": "S 92%", "motion": "stretches In–S"}, {"frequency_cm-1": 359, "symmetry": "B1", "relative_intensity": null, "raman_active": true, "kinetic_energy": "S 93%", "motion": "stretches In–S"}]}, "structure": {"cell": {"a": 5.673, "c": 11.212}, "sites": [["Cu", "1a", 0, 0, 0], ["In", "1b", 0.5, 0.5, 0.5], ["In", "4m", 0, 0.5, 0.2256], ["Se", "4n", 0.2243, 0.2243, 0.3782], ["S", "4n", 0.2512, 0.2512, 0.8993]], "relaxed_in": "r²SCAN+rVV10", "starting_structure": "a calculated one, made by putting other elements into a structure from the Materials Project or the Crystallography Open Database and relaxing it with the learned potential PET-OMat"}, "ground_state": {"method": "r²SCAN+rVV10", "program": "dft", "energy_above_hull_meV_per_atom": 32, "magnetic_order": "none"}, "notes_on_the_results": {"notes": ["The Born charges, as means over directions and each element's atoms, are 0.85 for Cu, 2.88 for In, −2.06 for Se and −1.75 for S. A line's dipole needn't follow from the mean Born charges, since their principal values run from −2.54 to −1.17 for Se and from −2.77 to −0.97 for S."]}, "run_times": {"this_property": ["r²SCAN+rVV10 finite-difference Γ-point phonons with their ground state (14 atoms, 100 k-points): 3.2 min on 16 vCPUs (Intel Xeon).", "r²SCAN DFPT permittivity and Born charges with their ground state (14 atoms, 100 k-points, further k-points of its own for the field's response): 66 s on 16 vCPUs (AMD EPYC).", "Together these used 69 vCPU-minutes."]}}